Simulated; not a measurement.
{"formula": "Na5AuAs2", "space_group": "R-3m", "property": "refractive index and optical absorption", "method": {"name": "r²SCAN by independent particles, moved to HSE06's gap, without excitons, local fields, phonons or spin–orbit coupling", "program": "dft", "known_error": "In our tests on 54 crystals with direct gaps over 1.2 eV, it missed the refractive index measured below the gap by 3% on average, while Abbe numbers were about a quarter too high, and absorption near the edge was often only half the measured."}, "notes": ["If p, d or f levels of Au form a band edge, spin–orbit coupling mixes them, which can brighten a weak or forbidden transition, though not one that parity forbids, and can shrink the spread between polarisations.", "Coordinates of k are in the reciprocal axes of the conventional cell.", "The remaining notes are on the crystal's structure and ground state.", "With spin–orbit coupling a gap in r²SCAN is usually too narrow, so it needn't be nearer the real one than the gap without."], "caution": "Some of these results are doubtful; see the notes after them.", "values": {"refractive_index_at_long_wavelengths": 2.78, "electronic_permittivity": 7.88, "refractive_index_at_589_nm": 3.65, "refractive_index_at_589_nm_by_polarisation": {"across c": 2.89, "along c": 5.16}, "birefringence_at_long_wavelengths": 0.867, "birefringence_at_589_nm": 2.27, "abbe_number": null, "onset_of_direct_absorption_at_1_per_μm_eV": 1.56, "onset_above_band_gap_eV": 0.65, "onset_of_direct_absorption_at_10_per_μm_eV": 2.0, "direct_absorption_at_589_nm_per_μm": 18, "efficiency_of_an_ideal_solar_cell_0.5_μm_thick_by_direct_absorption_percent": 15.4}, "structure": {"cell": {"a": 5.017, "c": 25.604}, "sites": [["Na", "3a", 0, 0, 0], ["Na", "6c", 0, 0, 0.1231], ["Na", "6c", 0, 0, 0.2817], ["Au", "3b", 0, 0, 0.5], ["As", "6c", 0, 0, 0.4033]], "relaxed_in": "r²SCAN", "starting_structure": "a guess, made by putting other elements into another crystal's structure, and relaxing or resizing it with learned potentials"}, "ground_state": {"method": "r²SCAN", "program": "dft", "energy_above_hull_meV_per_atom": 0, "magnetic_order": "none"}, "notes_on_the_results": {"notes": ["Every transition is moved up by 0.18 eV, which makes the least direct gap 1.42 eV, as in HSE06. The band gap in HSE06 is 0.92 eV, and without phonons nothing is absorbed between the two.", "The transition across r²SCAN's least direct gap, at a point near k = (0, 0.52, 0.26), is forbidden or nearly so: its Kane energy 2|p|²/m is under 0.01 eV. The first transition at that point whose mean Kane energy is 1 eV or more lies 0.74 eV higher.", "Some polarisation reaches 1 per μm at 1.55 eV, and at 1.64 eV all of them do, a spread of 0.09 eV. By axis, it is first reached at 1.55 eV across c and 1.64 eV along c.", "Up to 8 eV, the mean ε₂, smoothed by 0.1 eV, has peaks of 8.3 at 2.4 eV, 9.6 at 3.8 eV and 11 at 4.5 eV.", "Light of 589 nm lies above the direct gap, so the index there is the real part of a complex one, which we haven't tested and which can change fast with the wavelength. The mean index doesn't rise from 656 nm to 486, where it is 3.52 and 3.13, so it has no Abbe number.", "The mean indices, the absorption, its onsets and the efficiency are from n and k averaged over the three principal polarisations, whose permittivities are the eigenvalues of the complex tensor. The electronic permittivity is the mean of those eigenvalues in the static limit, and so needn't be the mean index squared. At 589 nm the three polarisations have indices of 2.89, 2.89 and 5.16, and coefficients 4πk/λ of 11, 11 and 31 per μm. Where the polarisations differ much, a real film or powder can be far from their mean, depending on its grains' size and orientation.", "Sunlight (AM1.5G) offers 52.1 mA/cm² above the band gap of 0.92 eV, of which a film 500 nm thick on a mirror, with no reflection at its front, absorbs 27.3 by direct transitions. With only the radiative loss of a perfect absorber with that gap, a film's efficiency would be 15.4%. With so indirect a gap a real film also absorbs with a phonon's help, as silicon does, and could be far more efficient.", "Spin–orbit coupling, which is left out, narrows the least direct gap by 0.09 eV, and may move the onsets by as much.", "The onsets share the error of HSE06's gap. In our tests on 27 semiconductors to which it gave under 1 eV, HSE06 missed the measured gap by 0.2 eV on average.", "The remaining notes are on the crystal's structure and ground state.", "At its size, the gap in r²SCAN is typically 20 to 40% too narrow, by our tests, and can be under half the real one."]}, "run_times": {"this_property": ["HSE06 single point with band energies (8 atoms, 108 k-points, bands at 5 k-points): 27 s on 16 vCPUs (Intel Xeon).", "r²SCAN single point with independent-particle optics (8 atoms, 196 k-points, 82 bands, k·p interpolation between the k-points): 34 s on 4 vCPUs (Intel Xeon).", "r²SCAN single point with independent-particle optics (8 atoms, 196 k-points, 1 k-point for the optics, 13 empty bands): 14 s on 4 vCPUs (Intel Xeon).", "Together these used 10 vCPU-minutes."]}}